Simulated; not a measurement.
{"formula": "Ta4FeGe", "space_group": "P4/mcc", "property": "orbital make-up of the electronic states", "method": {"name": "r²SCAN, with Löwdin's projections of the states", "program": "our DFT code", "known_error": "In our tests on 61 crystals, our DFT code and VASP agreed within 0.05 eV on a centre and 1 point on a share nine times in ten, but another choice of orbitals often changes a share by 10 to 60% of itself, and typically moves a centre by 0.1 eV, or by 0.3 for an early metal's d and 0.7 for a metal's p."}, "notes": ["Our DFT code projects the states on free atoms' orbitals, made orthogonal by Löwdin's method, and our own script averages over energy, so counts and shares are approximate.", "A shell's centre is the mean energy of the middle 80% of its filled states, over all its element's atoms, and its marks are the means around their 10% and 90% points. Its count includes its share of the bonds, so a formally empty shell has one too.", "Energies are from the Fermi level, and states are counted down to −12 eV, or −17 for Ta 5d, Ge 4s and Ge 4p. A shell may have gaps between its marks, so its centre is a mean and needn't be a level. Weight in a distant band can pull a mark far out, and the centre too.", "Densities of states are of both spins, and are converged to about 5%, except beside narrow peaks and in dips. Those at the Fermi level are averaged over about 0.1 eV, so beside a steep edge they take in its tail.", "The rest of the states lies in shells that aren't named, such as most elements' outer s, or in no orbital, as between the atoms. Most metals' empty p shells aren't projected on, so their neighbours' counts and shares take in part of that weight.", "These states are calculated without spin–orbit coupling, which would split Ta 5d.", "The remaining notes are on the crystal's structure and ground state.", "r²SCAN puts the magnetic metals Cr, Fe and Co too low in energy beside many of their compounds, so one that has been made can seem unstable, most of all where that element is among its competing phases.", "r²SCAN can give a metal moments that are too large, or that the real one lacks, and can choose the wrong order."], "values": {"filled_shells": {"Ta 5d": {"electrons_per_atom": 4.0, "centre_eV": -2.26, "lower_mark_eV": -4.8, "upper_mark_eV": -0.6}, "Fe 3d": {"electrons_per_atom": 6.8, "centre_eV": -2.5, "lower_mark_eV": -4.0, "upper_mark_eV": -0.8}, "Ge 4s": {"electrons_per_atom": 1.2, "centre_eV": -9.91, "lower_mark_eV": -12.3, "upper_mark_eV": -4.1}, "Ge 4p": {"electrons_per_atom": 3.0, "centre_eV": -4.28, "lower_mark_eV": -8.4, "upper_mark_eV": -1.6}}, "states_at_the_fermi_level_per_eV_per_atom": 0.57, "mean_states_per_eV_per_atom_in_ranges_from_the_fermi_level": {"−1.5 to 0 eV": 0.89, "−0.3 to 0 eV": 0.66, "0 to 0.3 eV": 0.65, "0 to 1.5 eV": 0.68}, "shares_at_the_fermi_level_percent": {"Ta 5d": 71, "Fe 3d": 18, "Ge 4p": 2, "the rest": 8}, "states_at_the_fermi_level_per_eV_per_atom_of_its_element": {"Ta 5d": 0.61, "Fe 3d": 0.63, "Ge 4s": 0.014, "Ge 4p": 0.058}}, "structure": {"cell": {"a": 6.252, "c": 5.012}, "sites": [["Ta", "8m", 0.1478, 0.3302, 0], ["Fe", "2a", 0, 0, 0.25], ["Ge", "2c", 0.5, 0.5, 0.25]], "relaxed_in": "r²SCAN", "starting_structure": "a calculated one, made by putting other elements into a structure from the Materials Project or the Crystallography Open Database and relaxing it with the learned potential PET-OMat"}, "ground_state": {"method": "r²SCAN", "program": "our DFT code", "energy_above_hull_meV_per_atom": 44, "magnetic_order": "antiferromagnetic"}, "notes_on_the_results": {"notes": ["Within 1.5 eV of the Fermi level the density of states, per eV and atom and averaged over about 0.1 eV, is highest (1.10) at −1.00 eV. Within 1.5 eV of the Fermi level it is lowest (0.44) at +1.45 eV."]}, "run_times": {"this_property": ["Our DFT code, r²SCAN single point with density of states (24 atoms, 126 k-points, 858-point k-mesh for the density of states, spin-polarised): 2.3 min on 16 vCPUs (AMD EPYC)."]}}